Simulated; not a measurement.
{"formula": "Sr2Pd2Cu", "space_group": "C2/c", "property": "optical response and colour of a metal", "method": {"name": "r²SCAN", "program": "dft", "known_error": "In our tests on 21 metals, its reflectance near 633 nm missed the measured one by 4 percentage points in the median, but by 19 to 28 in copper, TiN and AuAl₂, and in an earlier test by 38 in VN."}, "notes": ["The spectrum is that of independent particles, without local fields or spin–orbit coupling. The free electrons' damping isn't calculated, but taken as 0.1 eV. The transitions between bands are smeared by 0.1 eV, and their lifetimes, which would smooth peaks and dips, are left out.", "A reflectance is a flat surface's at normal incidence, and the colour is that of its mirror reflection in daylight. They and ε are means over polarisations. The film is free-standing and has that mean ε, and the sunlight is AM1.5G. The sphere is far smaller than the wavelength, and a value for a range is a mean over photon energy.", "r²SCAN puts the filled d bands of Cu too high, so any transitions from them begin too low, in a true metal by some tenths of an eV.", "The lowest plasmon is taken as the first energy at which ε₁ rises through zero with an ε₂ under 2, or under 5 if that zero is sharp. The strongest peak of energy loss can lie far higher."], "structure": {"cell": {"a": 9.946, "b": 5.816, "c": 8.215, "beta": 103.21}, "sites": [["Sr", "8f", 0.1514, 0.1334, 0.1526], ["Pd", "8f", 0.1251, 0.3721, 0.5036], ["Cu", "4e", 0, 0.6227, 0.25]], "relaxed_in": "r²SCAN", "starting_structure": "a calculated one from the Alexandria database"}, "values": {"unscreened_plasma_energy_of_free_electrons_eV": 3.44, "least_unscreened_plasma_energy_over_polarisations_eV": 3.12, "polarisation_of_plasmon_and_onset": "in the direction in which the crystal conducts best", "lowest_plasmon_eV": 7.1, "interband_onset_eV": null, "reflectance_percent": {"450 nm": 45, "550 nm": 44, "633 nm": 49, "650 nm": 50}, "permittivity_at_633_nm": {"ε1": -2.1, "ε2": 12}, "interband_ε2": {"0.5 eV": 41, "0.75 eV": 35, "1 eV": 24, "1.25 eV": 18, "1.5 eV": 15, "2 eV": 12, "3 eV": 8.2, "5 eV": 4.8}, "plasmonic_quality_−ε1/ε2_at_633_nm": 0.17, "colour_CIELAB": {"L*": 73, "a*": 4, "b*": 1, "C*": 4}, "sunlight_absorbed_by_an_opaque_piece_percent": 47, "daylight_through_a_10_nm_film_percent": 39, "width_of_hyperbolic_range_eV": 0.0, "absorption_of_a_small_sphere_in_water_um2_per_um3": {"400 to 700 nm": 24, "700 to 1350 nm": 7.9}, "mean_interband_ε2_from_800_to_2500_nm": 26}, "ground_state": {"method": "r²SCAN", "program": "dft", "energy_above_hull_meV_per_atom": 9, "magnetic_order": "none"}, "notes_on_the_results": {"notes": ["The free electrons' plasma energy is 3.44 eV (3.9 at 26° from a, 3.3 along b and 3.1 at 39° from c). The plasmon is given for light polarised in the direction in which the crystal conducts best. With the transitions between bands, the lowest plasmon lies at 7.10 eV, where that polarisation's ε₁ rises through zero and ε₂, with the free electrons' part, is 1.5.", "For light polarised in the direction in which the crystal conducts best, the ε₂ of the transitions between bands is already over 1 at 0.3 eV, the lowest energy that is looked at, so no onset is given. A clear window, in which it stays under 1 just above the plasmon, is looked for only where the plasmon lies under 5 eV.", "At 633 nm, by axis, ε is −5.8 + 12i at 9° from c, −0.31 + 13i nearly perpendicular to the bc plane and −0.15 + 11i along b. Depending on the polarisation, the reflectance runs from 44 to 57%, a contrast of 13 points.", "The absorption of a small sphere of it in water has no strong, clear peak between 0.5 and 5 eV, but rises to 106 μm² per μm³ by 5 eV. The sphere's plasmon needs ε₁ near −3.5 and a small ε₂.", "From 2.01 eV to 4.62 eV, ε₁ is negative for one polarisation and positive for another, and that is the widest of several such stretches. But to count as hyperbolic it has to be larger in size than ε₂ in both, and no such range is 0.05 eV wide. Within that stretch it comes nearest at 2.60 eV, where ε is −3.9 + 9.7i at 16° from c and 2.4 + 9.0i along b.", "The remaining notes are on the crystal's structure and ground state.", "Another structure of this formula, one from Alexandria in space group Immm, lies 8 meV per atom below the crystal."]}, "run_times": {"this_property": ["r²SCAN single point with independent-particle optics (10 atoms, 288 k-points, 144-point k-mesh for the optics, 181 bands, k·p interpolation between the k-points): 79 s on 16 vCPUs (AMD EPYC)."]}}